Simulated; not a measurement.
{"formula": "TaRu2Te6", "space_group": "C2/m", "property": "orbital make-up of the electronic states", "method": {"name": "r²SCAN+rVV10, with Löwdin's projections of the states", "program": "our DFT code", "known_error": "In our tests on 61 crystals, our DFT code and VASP agreed within 0.05 eV on a centre and 1 point on a share nine times in ten, but another choice of orbitals often changes a share by 10 to 60% of itself, and typically moves a centre by 0.1 eV, or by 0.3 for an early metal's d and 0.7 for a metal's p."}, "notes": ["Our DFT code projects the states on free atoms' orbitals, made orthogonal by Löwdin's method, and our own script averages over energy, so counts and shares are approximate.", "A shell's centre is the mean energy of the middle 80% of its filled states, over all its element's atoms, and its marks are the means around their 10% and 90% points. Its count includes its share of the bonds, so a formally empty shell has one too.", "Energies are from the Fermi level, and states are counted down to −12 eV, or −17 for Ta 5d, Te 5s and Te 5p. A shell may have gaps between its marks, so its centre is a mean and needn't be a level. Weight in a distant band can pull a mark far out, and the centre too.", "Densities of states are of both spins, and are converged to about 5%, except beside narrow peaks and in dips. Those at the Fermi level are averaged over about 0.1 eV, so beside a steep edge they take in its tail.", "The rest of the states lies in shells that aren't named, such as most elements' outer s, or in no orbital, as between the atoms. Most metals' empty p shells aren't projected on, so their neighbours' counts and shares take in part of that weight.", "These states are calculated without spin–orbit coupling, which would split Ta 5d and Te 5p."], "caution": "The crystal's structure or ground state is in some doubt; see the notes after the results.", "values": {"filled_shells": {"Ru 4d": {"electrons_per_atom": 7.4, "centre_eV": -2.7, "lower_mark_eV": -5.2, "upper_mark_eV": -0.8}, "Ta 5d": {"electrons_per_atom": 4.1, "centre_eV": -2.95, "lower_mark_eV": null, "upper_mark_eV": -0.8}, "Te 5s": {"electrons_per_atom": 1.8, "centre_eV": -11.75, "lower_mark_eV": -12.9, "upper_mark_eV": -7.3}, "Te 5p": {"electrons_per_atom": 4.1, "centre_eV": -3.53, "lower_mark_eV": -5.7, "upper_mark_eV": -1.1}}, "states_at_the_fermi_level_per_eV_per_atom": 0.59, "mean_states_per_eV_per_atom_in_ranges_from_the_fermi_level": {"−1.5 to 0 eV": 0.59, "−0.3 to 0 eV": 0.41, "0 to 0.3 eV": 0.51, "0 to 1.5 eV": 0.52}, "shares_at_the_fermi_level_percent": {"Te 5p": 48, "Ru 4d": 33, "Ta 5d": 14, "Te 5s": 1, "the rest": 3}, "states_at_the_fermi_level_per_eV_per_atom_of_its_element": {"Ru 4d": 0.88, "Ta 5d": 0.76, "Te 5s": 0.009, "Te 5p": 0.43}}, "structure": {"cell": {"a": 14.239, "b": 3.756, "c": 10.38, "beta": 122.48}, "sites": [["Ru", "4i", 0.3598, 0, 0.7076], ["Ta", "2a", 0, 0, 0], ["Te", "4i", 0.0013, 0, 0.2689], ["Te", "4i", 0.3001, 0, 0.4106], ["Te", "4i", 0.3305, 0, 0.9314]], "relaxed_in": "r²SCAN+rVV10", "starting_structure": "a calculated one from the Open Quantum Materials Database"}, "ground_state": {"method": "r²SCAN+rVV10", "program": "our DFT code", "energy_above_hull_meV_per_atom": 125, "magnetic_order": "ferromagnetic", "kind_of_order_is_decided_in_this_method": false}, "notes_on_the_results": {"notes": ["Part of Ta 5d lies far down, among the s bands, which pull its lower mark down to −7.7 eV, so that isn't given as a value.", "Within 1.5 eV of the Fermi level the density of states, per eV and atom and averaged over about 0.1 eV, is highest (1.08) at the upper end of that range. Within 1.5 eV of the Fermi level it is lowest (0.25) at +0.55 eV.", "The remaining notes are on the crystal's structure and ground state.", "The magnetic order is undecided, since the lowest states are too close to rank with confidence. DFT often gives a metal weak moments that the real one lacks, so this one's may not be real."]}, "run_times": {"this_property": ["Our DFT code, r²SCAN+rVV10 single point with density of states, 2 runs (9 atoms, 19×19×19 k-mesh for the density of states, spin-polarised): 8.3 min (15×15×15 k-mesh) and 8.9 min (10×10×10 k-mesh) on 16 vCPUs."]}}